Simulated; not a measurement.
{"formula": "Zr2Ni2GaBi", "space_group": "I-42d", "property": "Bader charges", "method": {"name": "r²SCAN, with Bader's analysis of the density", "program": "our DFT code", "known_error": "In our tests on over 100 crystals, our DFT code's and VASP's mean charges of an element differed by 0.01 e in the median, and by about 0.3 e at most, in perchlorates, where our DFT code's match a calculation with all the electrons."}, "notes": ["A Bader charge is not an oxidation state: in a salt it's usually smaller, and in an alloy it also counts how the atoms share the space.", "Our own script averages the atoms' charges, and gives any maximum of the density on a bond between two like atoms of a non-metal or metalloid to those atoms.", "The values leave out spin–orbit coupling.", "The remaining notes are on the crystal's structure and ground state.", "In an intermetallic compound, boride, carbide or silicide of a transition metal, the gap in r²SCAN can be too wide as well as too narrow."], "structure": {"cell": {"a": 6.074, "c": 12.105}, "sites": [["Zr", "8c", 0, 0, 0.2413], ["Ni", "8d", 0.2399, 0.25, 0.125], ["Ga", "4a", 0, 0, 0], ["Bi", "4b", 0, 0, 0.5]], "relaxed_in": "r²SCAN", "starting_structure": "a calculated one from the Open Quantum Materials Database"}, "values": {"mean_charges_e": {"Zr": 1.55, "Ni": -1.08, "Ga": -0.34, "Bi": -0.61}, "mean_basin_volumes_Å3": {"Zr": 15.1, "Ni": 17.2, "Ga": 19.5, "Bi": 27.4}}, "ground_state": {"method": "r²SCAN", "program": "our DFT code", "energy_above_hull_meV_per_atom": 0, "magnetic_order": "none"}, "run_times": {"this_property": ["Our DFT code, r²SCAN single point with Bader charges (12 atoms, 200 k-points): 43 s on 4 vCPUs (AMD EPYC)."]}}